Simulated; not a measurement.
{"formula": "Ag4V2O7", "space_group": "Pbca", "property": "a calculation that gave no result", "of": "relaxed structure and ground state", "method": {"name": "LAK", "program": "VASP 6.6.1", "in_general": "The crystal is relaxed with density functional theory in VASP, a plane-wave PAW code, using LAK, a meta-GGA functional, with spin. DFT starts from a learned potential's guess (PET-MAD or PET-OMat) where that lies near the starting structure, and from the starting structure too where the guess goes far. A few collinear magnetic orders are tried wherever a moment survives, and the relaxation keeps the starting symmetry unless such an order lowers it. All this is at 0 K, for perfectly ordered crystals, without zero-point energy, spin–orbit coupling, a Hubbard U or long-range dispersion forces. VASP gives the energies, forces and stresses, and our own optimiser moves the atoms and the cell, with the stress corrected for the finite cutoff."}, "notes": ["Its times may leave out other runs that it had begun."], "structure": {"relaxed_in": null, "starting_structure": "a measured one from the Crystallography Open Database", "before_relaxation": {"space_group": "Pbca", "cell": {"a": 10.89, "b": 13.925, "c": 18.82}, "sites": [["Ag", "8c", 0.0009, 0.1409, 0.0898], ["Ag", "8c", 0.0018, 0.6235, 0.9165], ["Ag", "8c", 0.0091, 0.1146, 0.4176], ["Ag", "8c", 0.009, 0.1303, 0.9141], ["Ag", "8c", 0.2228, 0.1011, 0.6733], ["Ag", "8c", 0.2485, 0.1221, 0.3294], ["Ag", "8c", 0.2493, 0.1295, 0.8355], ["Ag", "8c", 0.2488, 0.1576, 0.161], ["V", "8c", 0.0142, 0.7493, 0.743], ["V", "8c", 0.0174, 0.0166, 0.2421], ["V", "8c", 0.2451, 0.0032, 0.9981], ["V", "8c", 0.2446, 0.7291, 0.5012], ["O", "8c", 0.01, 0.0818, 0.7089], ["O", "8c", 0.032, 0.622, 0.2105], ["O", "8c", 0.065, 0.5067, 0.3347], ["O", "8c", 0.085, 0.74, 0.324], ["O", "8c", 0.095, 0.6945, 0.6786], ["O", "8c", 0.127, 0.6926, 0.0009], ["O", "8c", 0.132, 0.0846, 0.0049], ["O", "8c", 0.144, 0.2381, 0.7584], ["O", "8c", 0.159, 0.5031, 0.0694], ["O", "8c", 0.168, 0.232, 0.4251], ["O", "8c", 0.168, 0.6114, 0.5003], ["O", "8c", 0.172, 0.0289, 0.2271], ["O", "8c", 0.172, 0.2333, 0.5783], ["O", "8c", 0.179, 0.5078, 0.9175]]}}, "notes_on_the_results": {"notes": ["It was stopped before it finished."]}, "run_times": {"this_calculation": ["The learned potential PET-OMat, first guess at the structure, which DFT may not use (208 atoms): 1.9 min on 4 vCPUs (AMD EPYC).", "VASP, LAK single point, unfinished (208 atoms, 2 k-points, spin-polarised, light settings): 6.0 h on 16 vCPUs (AMD EPYC).", "VASP, LAK single point (208 atoms, 2 k-points, spin-polarised, light settings): 4.2 h on 16 vCPUs (Intel Xeon).", "The learned potential PET-OMat, finite-difference Hessian to precondition DFT's relaxation (208 atoms): 2.1 min on 4 vCPUs (AMD EPYC).", "VASP, LAK relaxation, unfinished (208 atoms, 2 k-points): 5.0 h on 32 vCPUs (AMD EPYC).", "Together these used 323 vCPU-hours."]}}